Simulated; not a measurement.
{"formula": "Y2VCoSi2C", "space_group": "Cm", "property": "optical response and colour of a metal", "method": {"name": "r²SCAN", "program": "dft", "known_error": "In our tests on 21 metals, its reflectance near 633 nm missed the measured one by 4 percentage points in the median, but by 19 to 28 in copper, TiN and AuAl₂, and in an earlier test by 38 in VN."}, "notes": ["The spectrum is that of independent particles, without local fields or spin–orbit coupling. The free electrons' damping isn't calculated, but taken as 0.1 eV. The transitions between bands are smeared by 0.1 eV, and their lifetimes, which would smooth peaks and dips, are left out.", "A reflectance is a flat surface's at normal incidence, and the colour is that of its mirror reflection in daylight. They and ε are means over polarisations. The film is free-standing and has that mean ε, and the sunlight is AM1.5G. The sphere is far smaller than the wavelength, and a value for a range is a mean over photon energy.", "The lowest plasmon is taken as the first energy at which ε₁ rises through zero with an ε₂ under 2, or under 5 if that zero is sharp. The strongest peak of energy loss can lie far higher. Over 8 eV ε₁ often grazes zero, so the plasmon can be many eV wide, and another zero could have counted. Its energy hasn't been tested against measurement.", "The remaining notes are on the crystal's structure and ground state.", "r²SCAN puts the magnetic metals Cr, Fe and Co too low in energy beside many of their compounds, so one that has been made can seem unstable, most of all where that element is among its competing phases."], "values": {"unscreened_plasma_energy_of_free_electrons_eV": 1.65, "least_unscreened_plasma_energy_over_polarisations_eV": 1.06, "polarisation_of_plasmon_and_onset": "in the direction in which the crystal conducts best", "lowest_plasmon_eV": 16.58, "interband_onset_eV": null, "reflectance_percent": {"450 nm": 44, "550 nm": 46, "633 nm": 49, "650 nm": 51}, "permittivity_at_633_nm": {"ε1": 3.8, "ε2": 17}, "interband_ε2": {"0.5 eV": 43, "0.75 eV": 26, "1 eV": 31, "1.25 eV": 21, "1.5 eV": 24, "2 eV": 16, "3 eV": 14, "5 eV": 8.1}, "colour_CIELAB": {"L*": 74, "a*": 0, "b*": 1, "C*": 1}, "sunlight_absorbed_by_an_opaque_piece_percent": 50, "daylight_through_a_10_nm_film_percent": 27, "width_of_hyperbolic_range_eV": 0.0, "absorption_of_a_small_sphere_in_water_um2_per_um3": {"400 to 700 nm": 14, "700 to 1350 nm": 4.7}, "mean_interband_ε2_from_800_to_2500_nm": 27}, "structure": {"cell": {"a": 10.771, "b": 3.852, "c": 6.916, "beta": 128.36}, "sites": [["Y", "2a", 0, 0, 0], ["Y", "2a", 0.1321, 0, 0.5858], ["V", "2a", 0.3673, 0, 0.2057], ["Co", "2a", 0.7699, 0, 0.3796], ["Si", "2a", 0.4069, 0, 0.5895], ["Si", "2a", 0.7018, 0, 0.9798], ["C", "2a", 0.5695, 0, 0.2963]], "relaxed_in": "r²SCAN", "starting_structure": "a calculated one from the Open Quantum Materials Database"}, "ground_state": {"method": "r²SCAN", "program": "dft", "energy_above_hull_meV_per_atom": 63, "magnetic_order": "none"}, "notes_on_the_results": {"notes": ["The free electrons' plasma energy is 1.65 eV (2.0 along b, 1.7 along c and 1.1 perpendicular to the bc plane). The plasmon is given for light polarised in the direction in which the crystal conducts best. That polarisation's ε₁ first rises through zero at 0.29 eV, but with an ε₂ of 41 that is too damped to count as a plasmon. The lowest zero that is sharp, or has little loss, is the plasmon at 16.58 eV.", "Up to 8 eV, the mean ε₂ of the transitions between bands has a local peak of 44 at 0.5 eV. For light polarised in the direction in which the crystal conducts best, the ε₂ of the transitions between bands is already over 1 at 0.3 eV, the lowest energy that is looked at, so no onset is given. A clear window, in which it stays under 1 just above the plasmon, is looked for only where the plasmon lies under 5 eV.", "At 633 nm, by axis, ε is −2.3 + 15i along b, 4.0 + 15i at 11° from c and 9.7 + 21i at 28° from a. Depending on the polarisation, the reflectance runs from 45 to 52%, a contrast of 7 points.", "The absorption of a small sphere of it in water has no strong, clear peak between 0.5 and 5 eV, but rises to 53 μm² per μm³ by 5 eV. The sphere's plasmon needs ε₁ near −3.5 and a small ε₂.", "From 5.80 eV to 6.96 eV, ε₁ is negative for one polarisation and positive for another, and that is the widest of several such stretches. But to count as hyperbolic it has to be larger in size than ε₂ in both, and no such range is 0.05 eV wide. Within that stretch it comes nearest at 6.28 eV, where ε is −1.8 + 7.7i at 64° from c and 1.1 + 7.8i at 26° from a."]}, "run_times": {"this_property": ["r²SCAN single point with independent-particle optics (7 atoms, 540 k-points, 88 bands, k·p interpolation between the k-points): 2.0 min on 4 vCPUs (AMD EPYC)."]}}